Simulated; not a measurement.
{"formula": "GeSb2Se4", "space_group": "R-3m", "property": "band gap", "method": {"name": "HSE06, without phonons or spin–orbit coupling, but for the values that name the coupling", "program": "dft"}, "notes": ["The change that spin–orbit coupling makes to the gap is from HSE06 made self-consistent with it.", "In our tests on 16 gaps under 4 eV, HSE06 with the coupling was 0.2 eV narrower than measured on average, and it can be 1 eV narrower in an ionic crystal.", "Coordinates of k are in the reciprocal axes of the conventional cell.", "The remaining notes are on the crystal's structure and ground state.", "The ground state's two gaps alone don't show whether spin–orbit coupling has inverted the bands."], "caution": "Some of these results are doubtful; see the notes after them.", "structure": {"cell": {"a": 4.009, "c": 38.682}, "sites": [["Ge", "3a", 0, 0, 0], ["Sb", "6c", 0, 0, 0.4236], ["Se", "6c", 0, 0, 0.1302], ["Se", "6c", 0, 0, 0.2923]], "relaxed_in": "r²SCAN+rVV10", "starting_structure": "a calculated one from the Open Quantum Materials Database"}, "values": {"band_gap_eV": 0.41, "gap_type": "direct", "valence_top_at": "zone-boundary point k = (0, 0, 1.5)", "conduction_bottom_at": "zone-boundary point k = (0, 0, 1.5)", "least_direct_gap_eV": 0.41, "band_gap_with_spin_orbit_eV": 0.31, "least_direct_gap_with_spin_orbit_eV": 0.31}, "ground_state": {"method": "r²SCAN+rVV10", "program": "dft", "energy_above_hull_meV_per_atom": 30, "band_gap_eV": 0.26, "band_gap_with_spin_orbit_eV": 0.18, "magnetic_order": "none"}, "notes_on_the_results": {"notes": ["In so narrow a gap the coupling may have inverted the bands, which this calculation doesn't check."], "on_the_method": {"known_error": "In our tests on 27 semiconductors to which it gave under 1 eV, HSE06 missed the measured gap by 0.2 eV on average."}}, "run_times": {"this_property": ["HSE06 single point with band energies, 2 runs (7 atoms, 100 k-points): 23 s (bands at 3 k-points) and 30 s (bands at 5 k-points) on 16 vCPUs (AMD EPYC).", "HSE06+SOC single point with band energies, 3 runs (7 atoms, 100 k-points): from 1.9 min to 1.9 min (both of those: bands at 3 k-points) on 32 vCPUs (AMD EPYC), summing to 5.8 min.", "Together these used 3.3 vCPU-hours."]}}